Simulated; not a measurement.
{"formula": "YPdGa3", "space_group": "Pnma", "property": "plasma frequency and Fermi velocity", "method": {"name": "r²SCAN", "program": "The DFT code and BoltzTraP2 26.3.1", "known_error": "In our tests on 28 metals, its plasma frequencies missed the measured ones by 13% in the median and were mostly too high, most of all in the magnets Fe and FeSn, at 1.7 and 2.6 times the measured."}, "notes": ["BoltzTraP2 interpolated the bands from 1728 irreducible k-points. The sums over the Fermi surface are at 300 K, without spin–orbit coupling. The plasma frequency is Drude's, unscreened. All electrons are taken to have one mean free path λ, which isn't calculated. Correlations that make electrons heavier are left out."], "caution": "The crystal's structure or ground state is in some doubt; see the notes after the results.", "structure": {"cell": {"a": 8.216, "b": 4.219, "c": 10.692}, "sites": [["Y", "4c", 0.1951, 0.25, 0.0167], ["Pd", "4c", 0.0945, 0.25, 0.3556], ["Ga", "4c", 0.0708, 0.25, 0.5957], ["Ga", "4c", 0.367, 0.25, 0.7123], ["Ga", "4c", 0.3914, 0.25, 0.3144]], "relaxed_in": "r²SCAN", "starting_structure": "a calculated one from the Alexandria database"}, "values": {"plasma_frequency_eV": 3.86, "rms_fermi_velocity_1e5_m_per_s": 5.43, "resistivity_times_mean_free_path_1e-16_ohm_m2": 18.7, "lowest_plasma_frequency_eV": 2.64, "highest_plasma_frequency_eV": 5.19, "resistivity_times_mean_free_path_along_best_axis_1e-16_ohm_m2": 10.8, "resistivity_times_mean_free_path_along_worst_axis_1e-16_ohm_m2": 35.8}, "ground_state": {"method": "r²SCAN", "program": "dft", "energy_above_hull_meV_per_atom": 48, "magnetic_order": "none"}, "notes_on_the_results": {"notes": ["The plasma frequency is 5.19 eV along b, 3.28 along a and 2.64 along c, with a root mean square of 3.86. On their own k-mesh, these sums have 0.36 states per eV and atom at the Fermi level.", "The resistivity times λ is 10.8 × 10⁻¹⁶ Ω m² along b, 24.8 along a and 35.8 along c, with a harmonic mean of 18.7.", "The remaining notes are on the crystal's structure and ground state.", "Another structure of this formula, one built by analogy in space group Cmcm, lies 44 meV per atom below the crystal."]}, "run_times": {"this_property": ["r²SCAN single point with band energies, 10 runs (20 atoms, 120 k-points): from 10 s (bands at 46 k-points) to 1.7 min (bands at 864 k-points) on 16 vCPUs, summing to 10 min.", "BoltzTraP2, band interpolation and Boltzmann transport, 5 runs (20 atoms): from 3 s (11 bands, 46 irreducible k-points) to 15 s (12 bands, 1,728 irreducible k-points) on 4 vCPUs (AMD EPYC), summing to 33 s.", "Together these used 2.8 vCPU-hours."]}}